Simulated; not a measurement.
{"defect": "F in place of O", "place": "2.2 Å from the electrode's outer plane at interface 1", "stack": "monoclinic HfO₂(001) between TiN(111) electrodes", "series": ["F in place of O, in a stack of monoclinic HfO₂(001) between TiN(111) electrodes, by its depth", "Impurities in place of O at interface 1, in a stack of monoclinic HfO₂(001) between TiN(111) electrodes, by the element", "F in place of O at the interface, for monoclinic HfO₂ between electrodes, by the electrode"], "model": "The clean cell has 356 atoms and an area of 159 Å², with sides of 15.3 and 10.4 Å. It repeats the electrode and the oxide with no vacuum, so it's a shorted capacitor with two interfaces, whose outer planes of metal are 18.3 Å apart. The electrode is 7 atomic planes of rock-salt TiN(111), ending in Ti. It's strained by +2.5% and 0.0% in the plane, to fit the oxide, which has r²SCAN's lattice. The oxide has its exact formula, with no further oxygen for the electrode. From interface 1 to 2, its planes of 12 cations have 12, 24, 24, 24, 24, 24 and 12 O atoms before, between and after them. The learned potential PET-MAD annealed its faces from 2200 K, with springs that kept the electrode whole and the layers from mixing. r²SCAN took the lowest of 3 such stacks, tried 28 local disturbances on it (none of the last round lowered it by over 0.06 eV), and relaxed its atoms and period. It is one model, and a real interface has many structures.", "method": "Plane-wave PAW DFT, with waves that fade out about a cutoff of 510 eV and end at 561, a shifted 2×2×1 k-mesh and 0.2 eV of Gaussian smearing, extrapolated to none. The meta-GGA r²SCAN relaxed all the atoms. The screened hybrid HSE06, the meta-GGA LAK and the GGA PBEsol are single points on its structures. Each functional's last run had a search for lower electronic states, and a free spin unless a note says otherwise. A hybrid gives the oxide the widest gap of these, and is the least suited to the metal. The learned potential PET-MAD relaxed 15 starts at this site. r²SCAN relaxed 3 of the resulting forms. Before r²SCAN's lowest form was chosen, another learned potential relaxed 64 distortions of the best so far, and r²SCAN relaxed 2 of the new forms that it gave. The lattice is the clean stack's. Every formation energy includes r²SCAN's step to a 4×4×1 mesh, which is −0.01 eV. The oxide's band edges are its bulk's in the same functional, lined up by the potential at its inner atoms. The cell is neutral, so any charge on the defect comes from the electrodes, whose Fermi level sets it. Every value is for this cell's 6.3 × 10¹³ defects per cm², with no correction to a lone defect. Inside the oxide that density favours smaller charges, lowers a positive defect's levels and raises a negative one's. No value has vibrations or temperature.", "known_errors": "Against 10 measured barriers for electrons, in stacks with stoichiometric interfaces, HSE06 was 1.34 eV off on average (42% of their size), mostly too low. That failed our check, as it did no better between like cases than predicting no change. Against 8 measured barriers for electrons, in stacks with oxidised interfaces, HSE06 was 0.80 eV off on average (25% of their size), mostly too low. That failed our check, as it did no better between like cases than predicting no change. A defect's shift of the barrier had the measured sign in 9 of 9 cases in HSE06, as a median over sites, though 7 of those medians were under 0.1 eV. No formation energy or size of a shift was checked. Where this model's barriers differ from a real gate's, a defect inside the oxide can take another charge there, and its energy differs by about its charge times that. In r²SCAN, doubling the cell's area (at one k-point) lowered the formation energies of charged defects inside the oxide by 0.07 to 0.21 eV in HfO₂ (four cases, averaging 3.5% of their mean size) and by 0.4 to 0.5 eV in SiO₂ (three, 23%). It moved two in amorphous Al₂O₃ by −0.1 and +0.7 eV, the second of which had rebuilt the small cell's glass, and two at an interface by up to 0.06 eV. A harder search, from other random starts, agreed within 0.02 eV in 22 of 23 sampled cases, and lowered one O vacancy in a glass by 1.4 eV (23%). Both used only PET-MAD. Further starts from another learned potential lowered 5 of 50 cases by over 0.1 eV, by a median of 0.4 eV (19%) and up to 4.8, and the method says whether this case had those. No search annealed, so a lower form can still be missed, above all in a glass.", "notes": ["In PBEsol the oxide's inner atoms hold a little charge at the Fermi level, in the tails of the electrode's states or in states of their own.", "HSE06 gave no result. It ran out of memory or crashed, on the largest machine too."], "conventions": "A formation energy exchanges atoms with F₂ molecules and O₂ molecules. Edges and peaks count from the Fermi level, and the near atoms' places from the defect, with z rising through the oxide from interface 1 to 2. The barrier runs from the Fermi level to the oxide's conduction edge. The bands' shift fades towards a far electrode because the two are shorted. The barrier's shift follows that of the bands back to the nearer interface, and a positive one raises the electrode's effective work function. A peak is one in the density of Kohn–Sham states on the oxide's atoms near the defect, between −5 and +2.8 eV, and isn't a charge transition level. An orbital of both spins that lay wholly on those atoms would count as two states.", "the_site_in_the_clean_stack_in_r²SCAN": [{"atom": "O150", "bonds_angstrom": ["Hf 1.99", "Hf 2.00", "Ti 2.04"], "bader_charge": -1.35}], "formation_energy_eV": {"LAK": 0.61, "r²SCAN": 0.73, "PBEsol": 0.81}, "electron_barrier_of_the_clean_interface_eV": {"LAK": 0.58, "r²SCAN": 0.5, "PBEsol": 0.34}, "shift_of_that_barrier_eV": {"LAK": -0.06, "r²SCAN": -0.06, "PBEsol": -0.06}, "agreement_of_the_functionals": {"formation_energy": "the same sign in all, with a spread of 0.20 eV, or 28% of its mean size", "shift_of_the_barrier": "the same sign in all, with a spread of 0.00 eV"}, "relaxed_structure": {"r²SCAN": {"bonds_angstrom": {"F357": {"Hf156": 2.1, "Hf162": 2.19, "Ti134": 2.21}}, "new_bonds_between_host_atoms_angstrom": {"O141–Hf162": 2.49}, "largest_move_of_a_host_atom_angstrom": {"within 5 Å": 0.26, "beyond": 0.04}, "near_atoms_angstrom": {"F357": [0.0, 0.0, 0.0], "Hf156": [-1.8, -1.05, 0.29], "Hf162": [1.13, 1.8, 0.52], "Ti134": [-0.28, -0.07, -2.19], "O186": [0.27, 0.82, 2.44], "O168": [-0.58, -2.45, 1.04], "O167": [-0.6, 2.67, 1.0], "O174": [-2.49, 0.45, 1.55], "O172": [2.54, 0.55, 1.43], "O142": [2.68, -1.85, -0.94], "O178": [2.25, -2.02, 1.82], "Hf196": [1.43, -0.64, 3.17], "Ti138": [2.8, -0.19, -2.29], "Ti139": [1.32, 2.46, -2.31], "Hf191": [-1.39, 1.93, 2.82], "N117": [1.24, -0.97, -3.36], "N114": [-0.26, 1.6, -3.36]}}}, "other_minima_without_the_electronic_search": {"r²SCAN": [{"eV_higher": 0.48, "bonded_to": "two Hf and one Ti"}, {"eV_higher": 1.07, "bonded_to": "two Hf and two Ti"}, {"eV_higher": 1.13, "bonded_to": "three Ti and one Hf", "spin_in_the_oxide_muB": 0.2}, {"eV_higher": 1.28, "bonded_to": "three Ti and two Hf"}]}, "electrons": {"LAK": {"oxide_edges_nearest_the_defect_in_the_clean_stack_eV": {"valence": -4.21, "conduction": 0.59}, "those_edges_as_the_layer_of_defects_shifts_them_eV": {"valence": -4.23, "conduction": 0.57}, "peaks_that_it_adds_in_that_gap": [{"eV": -1.74, "state": "filled", "states_on_the_near_atoms": 0.4, "mostly_on": ["F357", "Hf156", "Hf162"]}], "bader_electrons_gained_by_the_electrode": 0.16, "bader_charges": {"F357": -0.84, "Hf156": 1.94, "Hf162": 2.2, "Ti134": 1.41}, "their_changes_from_the_clean_stack": {"Hf156": -0.12, "Hf162": 0.0, "Ti134": -0.08}, "spin_on_the_near_atoms_muB": 0.01, "shift_of_the_oxide's_bands_eV_by_distance_from_that_interface": {"4 Å": -0.03, "7 Å": -0.04, "9 Å": -0.03, "12 Å": -0.02, "15 Å": -0.01}}, "r²SCAN": {"oxide_edges_nearest_the_defect_in_the_clean_stack_eV": {"valence": -4.08, "conduction": 0.5}, "those_edges_as_the_layer_of_defects_shifts_them_eV": {"valence": -4.1, "conduction": 0.49}, "peaks_that_it_adds_in_that_gap": [{"eV": -1.62, "state": "filled", "states_on_the_near_atoms": 0.4, "mostly_on": ["F357", "Hf156", "Hf162"]}], "bader_electrons_gained_by_the_electrode": 0.19, "bader_charges": {"F357": -0.84, "Hf156": 1.94, "Hf162": 2.17, "Ti134": 1.33}, "their_changes_from_the_clean_stack": {"Hf156": -0.09, "Hf162": 0.0, "Ti134": -0.08}, "spin_on_the_near_atoms_muB": 0.0, "shift_of_the_oxide's_bands_eV_by_distance_from_that_interface": {"4 Å": -0.03, "7 Å": -0.04, "9 Å": -0.03, "12 Å": -0.02, "15 Å": -0.01}}, "PBEsol": {"oxide_edges_nearest_the_defect_in_the_clean_stack_eV": {"valence": -3.63, "conduction": 0.35}, "those_edges_as_the_layer_of_defects_shifts_them_eV": {"valence": -3.64, "conduction": 0.33}, "peaks_that_it_adds_in_that_gap": [{"eV": -1.41, "state": "filled", "states_on_the_near_atoms": 0.4, "mostly_on": ["F357", "Hf156", "Hf162"]}], "bader_electrons_gained_by_the_electrode": 0.21, "bader_charges": {"F357": -0.82, "Hf156": 1.89, "Hf162": 2.1, "Ti134": 1.24}, "their_changes_from_the_clean_stack": {"Hf156": -0.07, "Hf162": 0.01, "Ti134": -0.08}, "spin_on_the_near_atoms_muB": 0.0, "shift_of_the_oxide's_bands_eV_by_distance_from_that_interface": {"4 Å": -0.02, "7 Å": -0.04, "9 Å": -0.03, "12 Å": -0.02, "15 Å": -0.01}}}, "run_times": ["search of the defect's forms with the learned potential PET-MAD (356 atoms): 236 s on 16 vCPUs (Intel Xeon).", "relaxation with r²SCAN, 6 runs (356 atoms): 173 to 2,306 s each on 32 vCPUs (AMD EPYC, Intel Xeon).", "single point with r²SCAN, 2 runs (356 atoms): 2,144 to 2,931 s each on 32 vCPUs (AMD EPYC).", "relaxations with a learned potential, and not DFT (356 atoms): 14 s on one shared H100.", "single point with r²SCAN (356 atoms): 140 s on one H200.", "run in the DFT code that needed a larger machine, 2 runs (356 atoms): 1,206 to 12,570 s each on 60 vCPUs (AMD EPYC).", "single point with r²SCAN (356 atoms): 5,848 s on 60 vCPUs (Intel Xeon).", "single point with HSE06 (356 atoms): 3,213 s on one H200.", "single point with HSE06, with no result as it ran out of memory: 2,097 s on one H100.", "single point with LAK, 2 runs (356 atoms): 3,248 to 3,915 s each on 32 vCPUs (AMD EPYC).", "single point with PBEsol, 2 runs (356 atoms): 675 to 1,092 s each on 32 vCPUs (AMD EPYC, Intel Xeon)."]}